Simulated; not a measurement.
{"step": "TiCp(NH)Cl* → TiCpCl* + NH*", "abbreviations": {"Cp": "cyclopentadienyl, C5H5"}, "face": "TiN(100)", "about": "Part of a network of reactions for the thermal atomic layer deposition of TiN on itself. The slab was cut from the crystal at rev-vdW-DF2's lattice (a = 4.230 Å), and is 6.4 Å thick, with its lowest 50% of atoms held and N and Ti outermost. In rev-vdW-DF2 it had the lowest surface energy of 6 endings with the film's own formula, of 6 low-index faces that aren't polar, each in its smallest cell. In rev-vdW-DF2's tests of this slab with Cl, CO and an adatom, a finer k-mesh than the energies' moved an energy of adsorption by up to 0.03 eV (1.4%), a wider cell (where the site was the same) by 0.010 eV (0.5%), and more held layers by 0.12 eV (6.2%), where the percentages are of those energies' mean size. Its low work function can bring the program's warning of density in the vacuum, but 7.5 Å more vacuum moved the energies of NH₃, NH₂ and Br by under 0.001 eV (0.1% of their binding). Vibrations are taken on a rigid slab, so by the reduced mass the stretch of a bond to one of its N, other than H's, can be a quarter or more too low.", "method": "Plane-wave PAW DFT in our DFT code. rev-vdW-DF2 made the structures and vibrations, from starts that learned potentials proposed, and r²SCAN+rVV10, optB88-vdW and RPBE are single points on those structures. optB88-vdW is close kin to rev-vdW-DF2, so their agreement shows little, and RPBE has no dispersion, so it binds large fragments too weakly. A star marks what is adsorbed. Each fragment is alone in its cell on a clean face, where a film that grows is crowded and rough. Energies are electronic, with no zero-point energy unless they say so. The slab is Ti48N48, with its lowest 48 atoms held, in a cell of 1.07 nm² by 25 Å, with a dipole correction. Its k-mesh is 2×2 shifted for structures and 3×3 for energies, which are extrapolated from a Gaussian smearing of 0.2 eV. Each energy had a search for lower electronic states. rev-vdW-DF2's also tested for a magnet, and the other methods have spin only where it found one. Wavenumbers are with the slab held still, so by the reduced mass the stretch of a bond to one of its atoms is too low, by up to about half where that atom is much the lighter. Reactants and products are each at their lowest found, and apart, from runs that aren't among those timed here. Atoms count as bonded within 1.22 times the sum of their covalent radii plus 0.1 Å, and hollows of different stacking aren't told apart.", "search": "The learned potential PET-MAD began 18 scans and 40 guesses with the bonds half made, and refined the lowest, which it also tried at 24 other places. Another learned potential climbed from 32 copies of the lowest tops. DFT tried 4 of the lowest paths, and a lower one may exist. Moves between sites and conformers are taken to be faster than the step. One calculator jumped between all these structures, which is the likely cause of any warning on its trajectory's energy.", "known_errors": ["Against 15 barriers of small molecules on Ru, Rh, Ir and NiAl, derived from measurements (three are those of functionals that match molecular beams, one of them RPBE), the mean absolute error was 0.41 eV (46% of the mean size) in rev-vdW-DF2, 0.50 (55%) in r²SCAN+rVV10, 0.35 (39%) in optB88-vdW and 0.16 (18%) in RPBE. On average rev-vdW-DF2 put the 7 from the gas 0.56 eV (77%) too low, the 5 splittings on the surface 0.29 eV (31%) too low and the 3 recombinations 0.28 eV (22%) too high. In rev-vdW-DF2, 29 differences between them of over 0.2 eV (0.87 on average) were 58% off, and 86% had the right sign. So rev-vdW-DF2 missed our pass mark (0.2 eV and 25%, with differences under 50% off and 85% right in sign). RPBE met it. Trends between faces are barely tested. No measured case had a halogen, a precursor or a large ligand, or was on Mo or a silicide.", "In all 26 whole reactions that were checked against tabulated enthalpies (of metal halides, carbonyls and RuO₄), all four methods put the way from the gaseous precursor to the film too far uphill, by a mean 1.6 to 1.9 eV a molecule (47% to 57% of the mean size). Their spread doesn't show this error, and how it's shared among the steps is unknown.", "A random 162 steps were searched again on PET-MAD alone, about three times as hard and from another seed. In rev-vdW-DF2 its top was over 0.1 eV lower (about 14% of a typical barrier) in 24, and that much higher in 11. Only 10 of the lower ones were converged saddles that lead to the products, and those were at most 0.5 eV lower.", "As a test of the program alone, VASP made r²SCAN+rVV10 single points on the same structures for 1099 steps of smaller fragments without spin. Its barriers differed from our DFT code's by a mean 0.004 eV (0.6% of their mean size), and by at most 0.03."], "outcome": "The top is a saddle that was converged on DFT's forces, with a negative curvature along its mode. DFT relaxations from its two sides gave the structures before and after it. Those could stop at 0.05 eV/Å, so either may be a shelf and no true minimum.", "top_above_the_reactants_eV": {"rev-vdW-DF2": 2.45, "r²SCAN+rVV10": 2.38, "optB88-vdW": 2.42, "RPBE": 2.44, "range": "0.07 eV, 3% of their mean size (0.07 eV without RPBE)"}, "reaction_energy_eV": {"rev-vdW-DF2": 1.87, "r²SCAN+rVV10": 1.82, "optB88-vdW": 1.79, "RPBE": 1.64, "range": "0.23 eV, 13% of their mean size (0.08 eV without RPBE)", "signs": "agree"}, "rates": {"about": "By transition-state theory, at kT/h over the highest in free energy of the top and the two sides, with no tunnelling, diffusion or count of equivalent paths. Where two fragments meet, a constant is per site, and is to be multiplied by both coverages. The adsorbate's atoms vibrate harmonically on a rigid slab, with imaginary modes and those under 50 cm⁻¹ raised to that, which understates the entropy of what is loosely bound.", "°C": [200, 300, 400], "forward": {"rev-vdW-DF2_zero_point_change_to_the_top_eV": -0.04, "rev-vdW-DF2_prefactor_over_the_top_at_300_°C_per_s": "6.5e+12", "log10_rate_constant_per_s": {"rev-vdW-DF2": [-13.0, -8.4, -5.3], "r²SCAN+rVV10": [-12.2, -7.8, -4.7], "optB88-vdW": [-12.6, -8.2, -5.0], "RPBE": [-12.9, -8.4, -5.2], "range": [0.8, 0.6, 0.6], "range_without_RPBE": [0.8, 0.6, 0.6]}}, "backward": {"rev-vdW-DF2_zero_point_change_to_the_top_eV": 0.0, "rev-vdW-DF2_prefactor_over_the_top_at_300_°C_per_s": "1.8e+12", "log10_rate_constant_per_s": {"rev-vdW-DF2": [6.0, 7.1, 7.8], "r²SCAN+rVV10": [6.3, 7.3, 8.0], "optB88-vdW": [5.5, 6.7, 7.5], "RPBE": [3.7, 5.2, 6.2], "range": [2.6, 2.1, 1.8], "range_without_RPBE": [0.8, 0.6, 0.5]}}}, "in_rev-vdW-DF2": {"apart": {"TiCp(NH)Cl*": "Ti to 1 N and 4 Ti; Cl to 1 Ti; N to 1 Ti", "TiCpCl*": "Ti to 1 N and 4 Ti; C to 1 Ti; Cl to 1 Ti", "NH*": "N to 1 Ti"}, "along_the_path": {"before": {"eV_against_the_top_on_the_structures_mesh": -2.48, "parting_Ti1–N13_Å": 1.84, "bonded": "Ti to 1 N and 4 Ti; Cl to 1 Ti; N to 1 Ti"}, "top": {"eV_against_the_top_on_the_structures_mesh": 0.0, "parting_Ti1–N13_Å": 2.98, "bonded": "Ti to 1 N and 4 Ti; Cl to 1 Ti; N to 2 Ti"}, "after": {"eV_against_the_top_on_the_structures_mesh": -0.05, "parting_Ti1–N13_Å": 3.48, "bonded": "Ti to 1 N and 4 Ti; Cl to 1 Ti; N to 2 Ti"}}, "at_the_top": {"bonds_to_the_slab_Å": {"Ti1–N(s)": [2.0], "Ti1–Ti(s)": [2.82, 2.98, 3.12, 3.24], "Cl12–Ti(s)": [2.57], "N13–Ti(s)": [2.05, 2.11]}, "own_bonds_Å": {"Ti1–C2": 2.32, "Ti1–C4": 2.33, "C2–C4": 1.43, "Ti1–C6": 2.37, "C4–C6": 1.42, "Ti1–C8": 2.38, "C6–C8": 1.42, "Ti1–C10": 2.35, "C2–C10": 1.43, "C8–C10": 1.42, "Ti1–Cl12": 2.36}, "bader_charge_e": -0.77, "bader_charges_e": {"Ti1": 1.43, "C2": -0.26, "C4": -0.14, "C6": -0.13, "C8": -0.12, "C10": -0.16, "Cl12": -0.69, "N13": -1.23}, "work_function_eV": {"clean": 3.17, "with_it": 3.58}, "d_band_centre_of_the_bonded_atoms_when_clean_eV": 0.79, "moment_of_the_cell_μB": 1.1, "largest_move_of_a_slab_atom_Å": 0.31, "wavenumbers_cm-1": "122i 56 78 87 95 128 149 176 196 276 288 324 351 386 463 593 595 645 762 772 794 815 818 825 881 908 983 993 1037 1051 1108 1232 1339 1350 1407 1415 3006 3129 3137 3146 3151 3252", "structure_Å": "Ti1 0.00 0.00 2.05; C2 -0.70 2.13 2.65; H3 -0.96 3.00 2.04; C4 0.57 1.91 3.26; H5 1.50 2.43 3.04; C6 0.41 0.87 4.21; H7 1.21 0.43 4.81; C8 -0.94 0.44 4.19; H9 -1.36 -0.37 4.77; C10 -1.64 1.21 3.22; H11 -2.70 1.15 2.99; Cl12 0.15 -2.31 2.49; N13 2.93 -0.34 1.65; H14 2.55 -1.15 2.17; Ti(s) -2.40 -0.37 -0.09; Ti(s) 0.13 -2.10 -0.06; Ti(s) -0.67 2.18 -0.08; Ti(s) 1.94 0.49 0.06; N(s) -0.23 0.04 0.07; Ti(s) 4.19 -1.10 0.13"}}, "run_times": ["a search for a fragment's poses with the learned potential PET-MAD (110 atoms): 763 s on 16 vCPUs (AMD EPYC).", "a search for a step's saddles with the learned potential PET-MAD (110 atoms): 2,986 s on 16 vCPUs (Intel Xeon).", "rev-vdW-DF2 search for a saddle and its ends in our DFT code, with the learned potential PET-MAD choosing the steps, 2 runs (110 atoms): 1,002 to 1,967 s each on 16 vCPUs (AMD EPYC, Intel Xeon).", "rev-vdW-DF2 relaxation of a slab in our DFT code (96 atoms): 72 s on 16 vCPUs (Intel Xeon).", "rev-vdW-DF2 single point on a slab in our DFT code, with a search for lower electronic states, 2 runs (96 atoms): 53 to 339 s each on 16 vCPUs (AMD EPYC, Intel Xeon).", "r²SCAN+rVV10 single point on a slab in our DFT code, with a search for lower electronic states (96 atoms): 141 s on 16 vCPUs (AMD EPYC).", "optB88-vdW single point on a slab in our DFT code, with a search for lower electronic states (96 atoms): 53 s on 16 vCPUs (AMD EPYC).", "RPBE single point on a slab in our DFT code, with a search for lower electronic states (96 atoms): 125 s on 16 vCPUs (Intel Xeon).", "searches for saddles and their ends with a learned potential, and not DFT (110 atoms): 28 s on one shared H100.", "rev-vdW-DF2 single point on a slab in our DFT code, with a search for lower electronic states (110 atoms): 344 s on 32 vCPUs (AMD EPYC).", "r²SCAN+rVV10 single point on a slab in our DFT code, with a search for lower electronic states (110 atoms): 234 s on 32 vCPUs (AMD EPYC).", "optB88-vdW single point on a slab in our DFT code, with a search for lower electronic states (110 atoms): 191 s on 32 vCPUs (Intel Xeon).", "RPBE single point on a slab in our DFT code, with a search for lower electronic states (110 atoms): 154 s on 32 vCPUs (Intel Xeon).", "rev-vdW-DF2 force constants of an adsorbate by finite differences in our DFT code, 3 runs (110 atoms): 655 to 1,835 s each on 16 vCPUs (AMD EPYC, Intel Xeon)."]}